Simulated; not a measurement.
{"formula": "V2CAs", "space_group": "P6_3/mmc", "property": "barrier to an atom's migration", "of": {"atom": "V", "mechanism": "vacancy", "path": "the easiest"}, "method": {"name": "r²SCAN in a supercell, on paths from nudged elastic bands in the learned potential PET-MAD", "program": "The DFT code, with UPET 0.3.1 and ASE 3.30 for the paths", "known_error": ""}, "notes": ["The barrier is the least energy, above the lowest form of one isolated vacancy, at which the hops that were found join into an endless path. The energy to make the vacancy, its binding to other defects, and zero-point motion are left out.", "The supercell has 72 atoms and repeats every 9.3 Å, with the crystal's lattice held. The vacancy is neutral, since the crystal is a metal.", "The potential's own figures and the size corrections come from structures that the learned potential PET-MAD relaxed and DFT didn't. The potential was trained on r²SCAN.", "Only hops between V's own sites were tried, though in an alloy a path through another element's may be lower.", "Each energy has its own size correction, for the strain between the defect and its periodic copies, which the potential finds in a cell of 216 atoms.", "The search follows a limited number of forms and hops, and can miss a lower path.", "Fixed settings of the search for hops, unless a run says otherwise: BFGS relaxes the defect's forms to 0.015 eV/Å or for 150 steps, whichever comes first. Each hop is first relaxed halfway along, in up to 5 of the roomiest ways past the atoms in between. Only hops that may bear on a barrier, and a few more, get a band, by one of those ways. Another way gets one only if its middle lies below that band's top, so a lower way can be missed. A band starts with 5 to 9 images between its ends, and has springs of 1 eV/Å² and the improved tangent. FIRE moves it to 0.3 eV/Å or for 25 steps, and then, with its top image climbing and looser limits for the others, to 0.04 eV/Å or for 80 steps. A band that passes a resting place is split there. A top image that hasn't settled is then moved on its own, by BFGS. A hop is given up if its ends relax to other places, if over 0.12 eV/Å is left on its top image, or if an atom jumps over 2.2 Å between images. In a larger cell BFGS relaxes each form and saddle to 0.01 eV/Å or for 110 steps, with a saddle kept from moving along its unstable mode, or along its band if none is found. It counts as lost there if its fastest atom's distance to one of its 4 nearest neighbours changes by over 0.3 Å. Any band still running 120 minutes into the search is stopped, and so is any relaxation at 180 minutes.", "Fixed settings of the denser bands in PET-MAD: up to 12 hops that still have no saddle, and may decide the easiest path or the barrier that was asked for, get such bands from two starts, and keep the lower. Those have 7 to 35 images between their ends, whatever number the run has set, and springs of 5 eV/Å². FIRE moves them whole for up to 250 steps, and only then do their top images climb, by BFGS. They are given up 220 minutes into the search, and in this potential the search's other two limits on time are 180 minutes longer than usual.", "Fixed settings of DFT's correction of a hop: it takes up to 10 quasi-Newton steps, which start from the potential's force constants and move no atom over 0.2 Å. They end once the next is predicted to change the energy by under 0.02 eV, or 0.06 after the last that is allowed, and that change is added. A saddle whose first forces reach 0.15 eV/Å (rms) is also tested by a step off it, if any step is left."], "values": {"barrier_eV": 2.69, "path_crosses_the_crystal": "in the ab plane", "hops_calculated_in_DFT": [{"between": "two V sites", "length_Å": 2.73, "direction": "along ⟨2 −2 1⟩", "saddle_above_the_lowest_form_eV": 2.69}], "neighbours_of_the_moving_atom": {"at_the_limiting_saddle": "3 C at 1.90 to 2.22 Å and 1 As at 2.44 Å", "nearest_other_atom_there": "V at 2.43 Å", "nearest_C_there_had_they_not_moved": "1.61 to 2.38 Å", "nearest_C_when_it_is_on_its_lattice_site": "3 at 2.07 Å"}, "size_correction_in_the_barrier_eV": -0.08, "by_the_learned_potential_alone": {"barrier_eV": 2.83, "energies_along_the_limiting_hop_without_size_correction_eV": [0.0, 0.55, 2.04, 2.91, 2.07, 0.59, 0.0], "limiting_hop_bows_by_Å": 0.3}}, "structure": {"cell": {"a": 3.11, "c": 11.243}, "sites": [["V", "4f", "1/3", "2/3", 0.5915], ["C", "2a", 0, 0, 0], ["As", "2c", "1/3", "2/3", 0.25]], "relaxed_in": "r²SCAN", "starting_structure": "a calculated one from the Materials Project"}, "ground_state": {"method": "r²SCAN", "program": "dft", "energy_above_hull_meV_per_atom": 12, "magnetic_order": "none"}, "notes_on_the_results": {"notes": ["On the potential's vacancy and saddle, r²SCAN found forces of 0.15 eV/Å (rms). Relaxing them in r²SCAN moved atoms by up to 0.10 Å. That took 1 step for the vacancy and 1 step for the saddle.", "Of 5 candidate hops, the potential has a finished band for 1. The search dropped 3 of the 5 beforehand, for lying over about 5 eV halfway or for sliding to another resting place. Those with no finished band include one of 3.11 Å along a, whose roughly relaxed middle lies at 4.14 eV.", "No barrier is given for all three directions, since the search in the learned potential found no path in all three directions among the hops of up to 6.3 Å that it screened. It dropped 3 of those, for lying over about 5 eV halfway or for sliding to another resting place. Longer hops weren't tried.", "In the supercell the potential has 2.91 eV for the saddle that limits its own easiest path, and on the same structures, with no atom moved, a second potential, PET-OMat, has 2.98 eV."]}, "run_times": {"this_property": ["The learned potential PET-MAD, relaxations and nudged elastic bands for a vacancy's hops, then single points of the smaller cell in PET-OMat (71 atoms, at least 1 path, minima and saddles relaxed again with 215 atoms): 2.9 min on 16 vCPUs (Intel Xeon).", "The learned potential PET-MAD, finite-difference Hessian to precondition DFT's steps, 2 runs (71 atoms): 72 to 75 s each on 4 vCPUs (AMD EPYC).", "r²SCAN single point, 5 runs (71 atoms, 100 k-points): 41 s to 3.9 min each on 16 vCPUs (AMD EPYC), summing to 11 min.", "Together these used 3.7 vCPU-hours."]}}